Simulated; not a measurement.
{"formula": "Rb2NaCdF6", "space_group": "Fm-3m", "property": "relaxed structure and formation energy", "method": {"name": "r²SCAN", "program": "dft", "known_error": "On oxides and halides in our tests, it missed measured formation enthalpies by 0.07 eV per atom and volumes by 1% on average. Its competing phases and elements may have used any of our builds. Put on one zero, their energies agreed within 0.13 meV per atom in nine of ten, but about one magnetic run in fifty ended in another state."}, "notes": ["A learned potential took the relaxation's first steps, and DFT finished it. No distortion of lower symmetry was looked for, except any that an order of spins or orbitals brings, so the crystal may be unstable against one.", "The hull is built from a list of measured and predicted phases of these elements, in the same method. Most of those were relaxed by a learned potential and then loosely by DFT, which in a few left the potential's cell as it was.", "The states at the Fermi level are averaged over about 0.1 eV.", "The formation energy is relative to bcc Rb, bcc Na, hcp Cd and F₂ molecules.", "Our list of phases has no other structure of this formula, so none was compared.", "Without a U, r²SCAN can turn an insulating oxide or halide with moments into a metal.", "r²SCAN can give a metal moments that are too large, or that the real one lacks, and can choose the wrong order."], "caution": "Some of these results are doubtful; see the notes after them.", "values": {"formation_energy_eV_per_atom": -2.559, "energy_above_hull_meV_per_atom": 2, "cohesive_energy_eV_per_atom": 3.45, "band_gap_eV": 0.0, "states_at_fermi_level_per_eV_per_atom": 0.61, "unenhanced_sommerfeld_coefficient_mJ_per_K2_per_mol_of_atoms": 1.43, "density_g_per_cm3": 4.24, "volume_Å3_per_atom": 16.44, "magnetic_order": "ferromagnetic", "kind_of_order_is_decided_in_this_method": true, "net_moment_μB_per_formula_unit": 1.0, "dimensions_of_bonding": 3, "is_polar": false, "nearest_neighbours_Å": {"Cd–F": 2.12, "Na–F": 2.22, "Rb–F": 3.08}, "neighbours": {"Rb": "12 F at 3.08 Å [RbF₁₂ cuboctahedron]", "Na": "6 F at 2.22 Å [NaF₆ octahedron]", "Cd": "6 F at 2.12 Å [CdF₆ octahedron]", "F": "1 Cd at 2.12 Å, 1 Na at 2.22 Å and 4 Rb at 3.08 Å"}, "shortest_distances_of_other_pairs_Å": {"Rb–Na": 3.77, "Rb–Cd": 3.77}, "lowest_mixture_of_other_formulas": [{"formula": "Rb4NaCd3F12", "space_group": "Im-3m", "share_of_atoms": 0.667, "formation_energy_eV_per_atom": -2.641, "structure_is_from": "Alexandria"}, {"formula": "RbF2", "space_group": "I4/mmm", "share_of_atoms": 0.2, "formation_energy_eV_per_atom": -2.038, "structure_is_from": "Alexandria"}, {"formula": "NaF", "space_group": "Fm-3m", "share_of_atoms": 0.133, "formation_energy_eV_per_atom": -2.951, "structure_is_from": "the Materials Project"}], "energy_above_that_mixture_meV_per_atom": 2}, "structure": {"cell": {"a": 8.696}, "sites": [["Rb", "8c", 0.25, 0.25, 0.25], ["Na", "4a", 0, 0, 0], ["Cd", "4b", 0.5, 0.5, 0.5], ["F", "24e", 0.2558, 0, 0]], "relaxed_in": "r²SCAN", "before_relaxation": {"source": "a calculated one from the Alexandria database", "space_group": "Fm-3m", "cell": {"a": 8.899}, "sites": [["Rb", "8c", 0.25, 0.25, 0.25], ["Na", "4a", 0, 0, 0], ["Cd", "4b", 0.5, 0.5, 0.5], ["F", "24e", 0.2561, 0, 0]]}}, "notes_on_the_results": {"notes": ["Through its 6 F, Na shares corners with 6 Cd. Through its 6 F, Cd shares corners with 6 Na. That count leaves out Rb.", "The relaxed crystal is itself among the listed phases, one from Alexandria.", "The Cd ions lie on a symmetry axis and, by a rough count from the net moment, may have their d level partly filled. Uniform strains that split it led to no clearly lower state, but no run started from a Jahn–Teller distortion that alternates from ion to ion. So r²SCAN could have missed a gap that needs such a distortion, or an order of the orbitals or charges."]}, "run_times": {"relaxation_and_ground_state": ["The learned potential PET-MAD, first guess at the structure, which DFT may not use (10 atoms): 11 s on 4 vCPUs (Intel Xeon).", "r²SCAN single point, 13 runs: from 5 s (10 atoms, 4×4×4 k-mesh, spin-polarised, light settings) to 23 s (20 atoms, 64 k-points, spin-polarised, light settings) on 4 vCPUs, summing to 2.4 min.", "r²SCAN single point, 3 runs (spin-polarised): from 11 s (40 atoms, 64 k-points, light settings) to 15 s (20 atoms, 256 k-points) on 16 vCPUs (AMD EPYC), summing to 39 s.", "r²SCAN relaxation (10 atoms, 6×6×6 k-mesh, spin-polarised, 5 steps): 6 s on 16 vCPUs (AMD EPYC).", "r²SCAN single point with band energies (10 atoms, 8×8×8 k-mesh, bands at 68 k-points, spin-polarised): 7 s on 16 vCPUs (AMD EPYC).", "r²SCAN single point with band energies (10 atoms, 8×8×8 k-mesh, bands at 2 k-points, spin-polarised): 10 s on 4 vCPUs (AMD EPYC).", "Together these used 25 vCPU-minutes."]}}